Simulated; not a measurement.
{"property": "binding of a point defect to a dislocation", "host": "GaP", "host_structure": "zinc-blende", "dislocation": "perfect screw dislocation", "burgers_vector": "1/2⟨110⟩, 3.86 Å long", "line": "⟨110⟩", "form": "glide set, reconstructed with a double period, which in r²SCAN lies 0.04 eV/Å above the lowest form found", "defect": "P vacancy", "series": ["Substitutes for P, and its vacancy, at the perfect screw dislocation (glide set) in GaP, by defect", "P vacancy at the dislocations of GaP, by dislocation"], "definition": "The defect's energy in the perfect crystal less that at its best place found at the core, each over the same cell without it, so that a positive value means attraction. The defect is defined by the atoms added and removed, and may take any shape. The main value has the Fermi level at the middle of each method's own gap, and on each side the charge that HSE06 makes stable there, among those found. The cores' own bands keep their filling.", "cell": "A periodic cell of 576 atoms, 15.4 Å long along the line, has two straight dislocations of opposite sign. Each lies 19 Å from the nearest other, and the cell was strained to cancel its mean stress, except along the line. They were begun undissociated, and the cell is too small for widely split partials. One dislocation takes the defect.", "method": "Plane-wave PAW DFT in our DFT code, at 0 K, with no vibrations or spin–orbit coupling. Every run has a cutoff of 330 eV (the middle of its fade, and below the program's default for many elements) and Gaussian smearing of 0.01 eV. r²SCAN relaxed the structures, at its own lattice. The values in HSE06 and a dielectric-dependent r²SCAN hybrid (10.7% exact exchange, which is 1/ε∞ in r²SCAN) are single points on those. Each supercell's energy follows our DFT code's search for lower electronic states, magnetic ones included. The reference is a perfect supercell of 576 atoms with the same length along the line. Forces are under 0.02 eV/Å, at the k-point (¼, ¼, ¼). Charged cells have Kumagai and Oba's correction, with r²SCAN's static permittivity (a mean of 11.4), and the two cells are aligned by the potential at the atoms farthest from the cores. A charge counts only where our own test finds its carriers bound to the defect, and not spread through the cell or along a core. A carrier that only a hybrid's own relaxation would trap is missed.", "search": "At the core the learned potential PET-MAD made 63 relaxations, from unlike sites and from random leaps. At each charge of the main search another learned potential relaxed 43 starts. In 160 more in all, a neighbour had filled the vacancy. DFT relaxed 47 structures: the lowest of those and some sites picked for their strain or bonding, and at other charges its own lowest and some with a bond opened. The perfect crystal was searched likewise, with 26 in DFT.", "known_errors": "This kind of calculation missed its small check against measurements. In Si, r²SCAN binds neutral O 44% and neutral B 90% more strongly than measured, and neutral Au 53% more weakly, though measurements average over sites. A weaker check of sites, mostly against images of nitride alloys, passed with 9 of 10: in eight cases in GaN, AlN and diamond (four from one experiment) r²SCAN puts the solute on the observed side of the core, as its size alone would, and in GaN it picks the dislocation that gathers more Al, but not the one that gathers more Mg. Binding energies in other hosts, and the charge levels, are unchecked. In 15 repeats, a cell with 1.8 times the atoms changed r²SCAN's binding by 0.025 eV (3%) on average, and by up to 0.08 eV (20%) for a charged dopant in GaAs. In 5, a longer line changed it by 0.016 eV (1%) on average. In 29 random cases, two searches from different seeds, one twice as wide and neither with exchanges of atoms, gave main values within 0.05 eV in 25. For a vacancy and an interstitial in SiC they differed by 0.6 and 0.7 eV (19 and 66%). In 6 cases the energy at some charge differed by over 0.1 eV, so the other charges and the levels are less sure. On 67 bindings in 14 semiconductors, r²SCAN in VASP differed by 0.024 eV (2%) on average, and at most by 0.18 eV (43%), for Cu in InP. That leaves out five in which VASP ended in another spin state, and those in which it gave no value. In 58 tests of r²SCAN, PBEsol and RPBE on small cells, these settings gave forces within 0.5% of those at 600 eV with the default cores.", "charge": {"at_the_core": -1, "in_the_perfect_crystal": 1}, "binding_energy_eV": {"r²SCAN": 2.41, "HSE06": 2.22, "dielectric-dependent r²SCAN hybrid": 2.4}, "agreement": "All find attraction. They span 0.19 eV, or 8% of their mean size.", "by_charge": {"+3": {"r²SCAN at the core": "2 Ga + 1 P at 1.01–2.54 Å from the defect's middle, 0.0 μB, but not stable while the clean core is neutral, so the core itself may hold these carriers", "r²SCAN in the perfect crystal": "4 Ga at 2.87–2.88 Å from the defect's middle, 0.0 μB, and metastable, as freeing carriers to a band gains 0.21 eV"}, "+2": {"r²SCAN at the core": "1 Ga + 1 P at 1.12–2.09 Å from the defect's middle, 1.0 μB, but not stable while the clean core is neutral, so the core itself may hold these carriers", "r²SCAN in the perfect crystal": "4 Ga at 2.62–2.65 Å from the defect's middle, 1.0 μB, and metastable, as freeing carriers to a band gains 0.16 eV"}, "+1": {"r²SCAN at the core": "1 Ga + 1 P at 0.76–2.32 Å from the defect's middle, 0.0 μB", "r²SCAN in the perfect crystal": "4 Ga at 2.08–2.62 Å from the defect's middle, 0.0 μB", "binding_eV": {"r²SCAN": 1.7, "HSE06": 1.74}}, "0": {"r²SCAN at the core": "1 Ga + 2 P at 1.54–2.36 Å from the defect's middle, 1.0 μB", "r²SCAN in the perfect crystal": "4 Ga at 2.04–2.27 Å from the defect's middle, 1.0 μB", "binding_eV": {"r²SCAN": 2.0}}, "−1": {"r²SCAN at the core": "3 Ga + 1 P at 2.13–2.45 Å from the defect's middle, 0.0 μB", "r²SCAN in the perfect crystal": "4 Ga at 2.02 Å from the defect's middle, 0.0 μB", "binding_eV": {"r²SCAN": 2.27, "HSE06": 2.26}}, "−2": {"r²SCAN at the core": "3 Ga + 1 P at 1.14–2.58 Å from the defect's middle, 1.0 μB", "r²SCAN in the perfect crystal": "4 Ga at 1.92–1.93 Å from the defect's middle, 1.0 μB", "binding_eV": {"r²SCAN": 2.82}}, "−3": {"r²SCAN at the core": "3 Ga + 1 P at 1.68–2.46 Å from the defect's middle, 0.0 μB, but not stable while the clean core is neutral, so the core itself may hold these carriers", "r²SCAN in the perfect crystal": "3 P + 1 Ga at 2.14–2.21 Å from the defect's middle, 0.0 μB"}}, "charge_levels": {"about": "Transitions between the charges that count, in eV above the perfect crystal's valence edge, so with no shallow, hydrogen-like ones. HSE06 has only the charges that r²SCAN makes stable, or nearly so, in or near its gap, at the core or in the crystal. The core's are given only within the window in which the clean core stays neutral, as judged by the clean array's bands and by opening a bond to trap two carriers. Here it's narrowed by a deeper trap, which separate runs found by relaxing a guest's charged form without the guest.", "r²SCAN": {"crystal's_gap": 1.85, "in_the_perfect_crystal": {"+1/−1": 0.86, "−1/−3": 1.53}, "window": [0.16, 1.29], "at_the_core": {"+1/−1": 0.57, "−1/−2": 1.23}, "binding_eV_with_the_Fermi_level_at_the_window's_ends": [1.7, 2.34]}, "HSE06": {"crystal's_gap": 2.23, "in_the_perfect_crystal": {"+3/+1": 0.17, "+1/−1": 1.14, "−1/−3": 1.91}, "window": [0.4, 1.68], "at_the_core": {"+1/−1": 0.88, "−1/−2": 1.57}, "binding_eV_with_the_Fermi_level_at_the_window's_ends": [1.74, 2.37]}}, "by_place": {"about": "r²SCAN's binding at each unlike place that it relaxed, with the charge +1 there and in the perfect crystal. A vacancy that hopped has no volume here.", "columns": ["x from the core's middle (Å)", "y", "the clean site's volume (% over the crystal's)", "nearest atoms", "binding (eV)"], "rows": [[-0.5, 0.3, 1.3, "1 Ga + 1 P at 0.76–2.32 Å from the defect's middle", 1.7], [-0.5, 0.3, null, "1 Ga + 1 P at 0.76–2.31 Å from the defect's middle", 1.7], [0.5, -0.4, 1.1, "3 Ga + 1 P at 2.12–2.49 Å from the defect's middle", 1.37], [0.5, -0.4, 1.1, "1 P + 2 Ga at 2.34–2.63 Å from the defect's middle", 1.25], [0.5, -0.4, 1.3, "1 P + 2 Ga at 2.35–2.63 Å from the defect's middle", 1.24], [-3.1, -0.1, 4.7, "2 Ga at 2.06–2.22 Å from the defect's middle", 1.21], [-0.4, 0.3, 1.3, "1 Ga + 1 P at 1.31–2.02 Å from the defect's middle", 1.08], [-9.6, -9.6, 0.1, "2 Ga at 2.03–2.04 Å from the defect's middle", 0.05, "between the dislocations"]]}, "structures_in_r²SCAN": {"about": "Of the main states. Atoms are given in Å from the middle of the defect, with z along the line, and at the core y normal to {111}. The crystal's nearest neighbours are 2.36 Å apart.", "clean_core": {"period_ang": 7.71, "in_7.71_ang_of_line": {"rings_of_3_4_5_or_7_atoms": {"5": 4, "7": 8}, "atoms_without_their_four_usual_neighbours": {"Ga bonded to 1 Ga and 3 P": 2, "P bonded to 3 Ga and 1 P": 2}}, "shortest_and_longest_bonds_ang": {"Ga–P": [2.3, 2.52], "P–P": [2.3, 2.3], "Ga–Ga": [2.62, 2.62]}, "least_and_greatest_bond_angle_deg": [91, 127]}, "at_the_core": {"ang_from_the_core's_middle": 0.6, "clean_site's_Voronoi_volume_percent_over_the_crystal's": 1.3, "clean_site's_neighbours": {"Ga": 3, "P": 1}, "electron's_potential_energy_at_the_clean_site_over_the_far_atoms'_eV": -0.54, "nearest_atoms": "3 Ga + 1 P at 2.13–2.45 Å from the defect's middle", "ang_off_its_site": 0.0, "host_atoms_that_moved_over_0.3_bonds": 0, "moment_added_to_the_cell_muB": 0.0, "charge_correction_eV": 0.06, "atoms": ["Ga -1.06 0.98 1.57", "Ga 1.60 0.84 1.25", "P -0.15 -0.10 -2.40", "Ga -0.13 -2.43 0.26", "P 3.08 0.08 -0.68", "Ga 1.96 0.82 -2.60", "P -1.39 3.22 0.49", "P -3.38 0.22 1.11", "P 1.08 -3.12 -1.57", "P -2.37 -2.91 -0.24", "P 0.98 -2.87 2.36", "Ga -0.11 -2.15 -3.47", "Ga 3.24 -2.23 -1.15", "Ga 0.77 4.07 -0.02", "P 1.91 3.23 1.80"]}, "in_the_perfect_crystal": {"nearest_atoms": "4 Ga at 2.08–2.62 Å from the defect's middle", "ang_off_its_site": 0.0, "host_atoms_that_moved_over_0.3_bonds": 0, "moment_added_to_the_cell_muB": 0.0, "charge_correction_eV": 0.07, "atoms": ["Ga -1.00 0.59 1.73", "Ga -0.05 -2.09 0.10", "Ga 2.45 0.86 0.02", "Ga -1.25 0.86 -2.14", "P -1.08 3.02 1.87", "P 1.06 -3.04 -1.84", "P -3.30 -0.02 1.90", "P -2.21 -3.10 0.01", "P 0.00 -0.02 3.81", "P 1.09 -3.10 1.93", "P 3.33 -0.01 -1.94", "P 2.21 3.16 0.00", "P -1.10 3.16 -1.92", "P 0.02 -0.01 -3.87", "P 3.35 -0.02 1.96", "P -3.37 -0.02 -1.92"]}}, "run_times": ["r²SCAN relaxation of the host alone in the dipole's cell, with a search for lower electronic states, in our DFT code (576 atoms): 46 s on one H200.", "a search of a defect's sites and shapes, with the learned potential PET-MAD, 2 runs (576 atoms): 297 to 414 s each on 16 vCPUs (AMD EPYC, AMD EPYC 9755).", "r²SCAN relaxation of the defect in the dipole's cell, with a search for lower electronic states, in our DFT code, 47 runs (575 atoms): 44 to 148 s each on one H100.", "relaxations with a learned potential, and not DFT, 23 runs (575 atoms): 4 to 12 s each on one shared H100.", "HSE06 single point of the defect in the dipole's cell, with a search for lower electronic states, in our DFT code, 5 runs (575 atoms): 87 to 101 s each on one H100.", "HSE06 single point of the host alone in the dipole's cell, with a search for lower electronic states, in our DFT code (576 atoms): 79 s on one H200.", "r²SCAN relaxation of carriers that the clean core traps, in the dipole's cell, with a search for lower electronic states, in our DFT code, 4 runs (576 atoms): 43 to 82 s each on one H200.", "HSE06 single point of carriers that the clean core traps, in the dipole's cell, with a search for lower electronic states, in our DFT code (576 atoms): 101 s on one H100.", "HSE06 single point of carriers that the clean core traps, in the dipole's cell, with a search for lower electronic states, in our DFT code, 2 runs (576 atoms): 78 to 92 s each on one H200.", "dielectric-dependent r²SCAN hybrid single point of the defect in the dipole's cell, with a search for lower electronic states, in our DFT code (575 atoms): 118 s on one H100.", "dielectric-dependent r²SCAN hybrid single point of the host alone in the dipole's cell, with a search for lower electronic states, in our DFT code (576 atoms): 114 s on one H200.", "r²SCAN relaxation of the host alone in the perfect supercell, with a search for lower electronic states, in our DFT code (576 atoms): 35 s on one H200.", "r²SCAN relaxation of the defect in the perfect supercell, with a search for lower electronic states, in our DFT code, 26 runs (575 atoms): 41 to 197 s each on one H100.", "HSE06 single point of the defect in the perfect supercell, with a search for lower electronic states, in our DFT code, 5 runs (575 atoms): 85 to 93 s each on one H100.", "HSE06 single point of the host alone in the perfect supercell, with a search for lower electronic states, in our DFT code (576 atoms): 79 s on one H200.", "dielectric-dependent r²SCAN hybrid single point of the defect in the perfect supercell, with a search for lower electronic states, in our DFT code (575 atoms): 118 s on one H100.", "dielectric-dependent r²SCAN hybrid single point of the host alone in the perfect supercell, with a search for lower electronic states, in our DFT code (576 atoms): 112 s on one H200."]}